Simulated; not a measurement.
{"material": "amorphous SiO₂/largely crystalline HfO₂ with an oxide layer of Ti, at 3.6×10¹⁴ cations/cm²", "family": "thinner and thicker dipole layers between amorphous silica and largely crystalline hafnia", "design": {"dopant": "Ti", "codopant": null, "share": 50, "cations": 4}, "added_cations_1e14_per_cm2": {"Ti": 3.63}, "method": "Learned potentials made this structure. NEP89 quenched the two films, and PET-MAD relaxed them, and then, with every mass set to 25 u, melted the middle of the stack at 5000 K, held it at 3200 K for 4.5 ps, cooled it to 1400 K in 9 ps and then to 100 K, and relaxed it. r²SCAN at 500 eV (PAW, Γ point, dipole correction) then relaxed it for up to 12 steps, towards 0.12 eV/Å. Atoms tagged 0 stayed where the potentials put them, and those tagged 2 moved as one body. The undoped stacks' and crystalline oxides' values were calculated beforehand in the DFT code, with the same PAW files. A threshold shift is the vacuum step of a blank, which is the same stack with a layer of HfO₂, less this stack's. The blank's layer has as many cations as this one. What HSE06 adds to the blank is taken from a blank with eight. No cell was tested for whether bonds still join the silica to the hafnia.", "check_against_measurements": "At this dose the method failed its check. With La, Al and Y, mean shifts from the blank were 0.165 V off, where predicting no shift gives 0.166, though the three came out in the measured order. From the stack with no layer, which wasn't the check's zero, they were 0.05 V off. The measured values were interpolated or scaled from other doses, and the other elements and quantities are unchecked at this one. Measured with Ti alone, in other stacks: about +0.25 V for 1 nm of its oxide (Maeng et al., Applied Physics Letters 96, 082905, 2010).", "limits": "There is no silicon channel, gate metal or fixed charge, and the layer was put at the interface by hand. The potentials have no explicit long-range electrostatics. PET-MAD's energies favour large dipoles more than r²SCAN's do, so it probably exaggerates differences between layers. The slab's free faces can set its gap. The melt's height is fixed by an assumed volume for each oxide, which the added thickness mostly repeats.", "note": "This is one small glass. Its step scatters from glass to glass by 0.6 to 1.2 V, depending on the layer, so only the mean of many is a prediction. A state's shares are as the DFT code divides it among the atoms, and another division would give other shares.", "zero_of_the_shifts": "The blank only adds HfO₂ to HfO₂, which should shift nothing, yet its vacuum step lies 0.21 ± 0.05 V from that of the stack with no layer, for an unknown cause. So the zero of these shifts is unsure by about that much, and those from the blank were mostly more negative than the measured ones. This layer's mean shift is negative from the blank and positive from the stack with no layer, so the calculation doesn't show which way it moves a threshold.", "threshold_shift_of_all_cells_V": {"mean": -0.083, "standard_error": 0.065, "cells": 126, "mean_from_the_stack_with_no_layer": 0.122}, "r2SCAN": {"vacuum_step_hafnia_less_silica_eV": -0.741, "slab_gap_eV": 2.452, "highest_filled_state_shares": {"O": 0.96, "Si": 0.0, "Hf": 0.04, "Ti": 0.0}, "lowest_empty_state_shares": {"O": 0.2, "Si": 0.0, "Hf": 0.04, "Ti": 0.76}, "threshold_shift_V": -0.65, "largest_force_left_eV_per_angstrom": 0.074, "dopants": {"Ti": {"effective_coordination_number": 4.2, "oxygen_bond_angstrom": 1.863, "share_of_its_oxygens_on_Si": 0.38, "share_of_its_oxygens_on_Hf": 0.69}}, "Si_O_Si_bridges": 39, "oxygens_on_one_Si": 18, "O_O_bonds": 0}, "structure_from_the_learned_potentials": {"cell_angstrom": [10.5, 10.5, 28.0], "elements": "O O O O O O O O O O Si O O Si O Si O Si Si Si O O Si O Si Si O O O O O O O O O Si Si Si Si O O O O Si Si Si Si O O O O O O Si O Si Si Si O Si Si O O O Si O O O O O O O O O Hf O O Hf O O O O Hf Hf O Hf Hf O O O O O O O Hf Hf Hf O O O Hf O O O O Hf O O O O O Hf Hf O O O O Hf O O O Hf Hf O O Hf Hf O O O Hf O Hf O O Hf Hf O Hf O Hf O O O Ti O Ti O Ti O Ti O O O O O", "tags": "111111010110011001101100110001111110100000001100101011010100010101000000212212122222111121121111122112211112221212222211212122112222211111212211111111111111", "positions_angstrom": [[2.091, 4.947, 11.588], [4.365, 5.448, 13.019], [9.664, 10.193, 11.072], [1.336, 0.514, 10.013], [9.971, 5.063, 11.064], [5.763, 7.408, 14.807], [4.453, 9.65, 6.852], [9.034, 0.126, 13.744], [8.537, 1.467, 6.403], [8.357, 7.089, 10.644], [3.229, 5.999, 12.028], [7.376, 3.233, 5.09], [0.946, 4.693, 7.092], [1.814, 8.862, 19.328], [5.901, 0.227, 10.78], [6.876, 3.673, 9.014], [5.668, 2.308, 6.615], [5.739, 9.251, 11.56], [1.692, 2.066, 10.38], [7.638, 4.477, 6.131], [7.549, 4.664, 10.078], [6.968, 2.117, 9.476], [7.037, 1.801, 5.876], [3.736, 7.984, 8.911], [4.753, 8.136, 15.814], [10.429, 10.311, 9.633], [4.227, 7.091, 6.504], [0.634, 2.072, 6.684], [2.06, 8.692, 6.985], [0.905, 7.825, 15.213], [3.132, 1.949, 11.082], [4.076, 6.2, 10.662], [9.544, 8.217, 12.707], [0.684, 2.772, 11.474], [5.177, 2.885, 12.83], [10.15, 5.696, 7.116], [4.814, 4.119, 13.787], [1.544, 3.213, 7.421], [5.978, 0.838, 9.262], [6.539, 0.26, 5.498], [0.088, 8.867, 8.818], [5.784, 6.479, 8.481], [7.687, 3.846, 7.629], [4.573, 2.698, 7.741], [8.17, 7.552, 12.187], [4.864, 7.123, 9.644], [0.469, 8.68, 7.236], [9.09, 5.178, 5.991], [5.827, 8.125, 10.439], [5.279, 3.87, 8.656], [1.023, 9.81, 13.094], [10.352, 9.984, 6.46], [4.204, 7.085, 16.886], [9.969, 9.78, 12.633], [9.738, 0.863, 8.59], [0.627, 4.344, 11.914], [5.798, 6.813, 6.874], [8.856, 5.645, 10.077], [4.536, 1.378, 8.697], [9.944, 0.983, 6.99], [3.575, 8.362, 7.322], [7.803, 6.274, 13.075], [6.461, 5.6, 6.044], [7.856, 1.091, 15.943], [6.073, 9.755, 6.715], [5.762, 0.406, 14.047], [9.519, 5.755, 8.609], [6.605, 8.215, 6.563], [3.15, 3.108, 7.08], [6.627, 10.364, 8.131], [1.504, 2.949, 9.009], [10.481, 7.232, 6.719], [4.669, 1.318, 21.092], [9.523, 5.995, 15.725], [1.167, 8.04, 22.482], [1.164, 9.294, 20.899], [7.066, 8.833, 12.479], [6.415, 5.455, 21.382], [2.625, 1.284, 16.55], [1.169, 6.568, 21.094], [6.415, 4.08, 22.852], [8.163, 9.296, 20.899], [9.916, 5.457, 21.382], [4.668, 2.788, 22.484], [5.648, 9.489, 16.268], [1.024, 0.675, 17.879], [7.3, 9.949, 14.846], [9.922, 0.454, 19.252], [8.166, 6.571, 21.092], [5.362, 2.106, 16.299], [2.485, 10.336, 19.138], [1.169, 4.042, 20.902], [6.275, 5.51, 19.282], [5.866, 8.051, 18.791], [1.319, 4.223, 18.668], [8.321, 1.067, 18.183], [4.387, 0.562, 15.633], [2.918, 1.64, 22.909], [2.916, 4.081, 22.86], [7.711, 3.031, 18.012], [7.009, 3.171, 16.057], [9.912, 1.642, 22.909], [2.918, 6.892, 22.91], [8.25, 8.184, 15.246], [0.345, 4.696, 13.472], [9.856, 8.109, 16.582], [10.021, 1.9, 17.088], [6.416, 9.332, 22.857], [8.167, 1.323, 21.083], [4.666, 6.57, 21.09], [3.5, 8.993, 15.127], [9.914, 0.206, 21.383], [7.625, 8.667, 18.96], [6.415, 6.889, 22.909], [9.916, 6.891, 22.908], [4.672, 9.295, 20.897], [4.663, 4.043, 20.901], [2.916, 0.206, 21.382], [2.897, 7.737, 19.427], [8.66, 7.102, 18.079], [1.165, 1.318, 21.099], [4.481, 6.661, 18.801], [4.668, 8.04, 22.482], [0.156, 10.267, 16.009], [2.917, 9.333, 22.851], [8.166, 2.79, 22.478], [4.287, 1.16, 12.454], [8.848, 3.35, 15.116], [8.166, 4.048, 20.896], [6.421, 1.639, 22.906], [8.165, 8.04, 22.483], [9.915, 4.083, 22.853], [6.419, 0.203, 21.381], [2.977, 5.185, 19.155], [3.226, 1.295, 14.116], [7.403, 6.283, 15.001], [8.045, 5.05, 18.556], [6.167, 4.471, 14.633], [1.166, 2.791, 22.486], [7.216, 5.135, 16.722], [2.917, 5.453, 21.386], [9.911, 9.333, 22.854], [10.011, 5.03, 19.154], [0.688, 2.307, 14.593], [2.269, 2.692, 15.393], [4.361, 9.56, 12.288], [1.975, 8.496, 14.008], [8.508, 9.587, 17.393], [9.849, 1.264, 15.356], [2.533, 7.263, 12.777], [10.317, 4.454, 15.174], [3.546, 3.808, 14.782], [1.243, 4.104, 16.461], [1.587, 2.366, 18.705], [0.704, 8.75, 18.163], [6.875, 0.139, 19.169]]}, "structure_after_r2SCAN": {"cell_angstrom": [10.5, 10.5, 28.0], "elements": "O O O O O O O O O O Si O O Si O Si O Si Si Si O O Si O Si Si O O O O O O O O O Si Si Si Si O O O O Si Si Si Si O O O O O O Si O Si Si Si O Si Si O O O Si O O O O O O O O O Hf O O Hf O O O O Hf Hf O Hf Hf O O O O O O O Hf Hf Hf O O O Hf O O O O Hf O O O O O Hf Hf O O O O Hf O O O Hf Hf O O Hf Hf O O O Hf O Hf O O Hf Hf O Hf O Hf O O O Ti O Ti O Ti O Ti O O O O O", "tags": "111111010110011001101100110001111110100000001100101011010100010101000000212212122222111121121111122112211112221212222211212122112222211111212211111111111111", "positions_angstrom": [[2.106, 4.746, 11.561], [4.421, 5.28, 12.888], [9.694, 10.16, 11.063], [1.364, 0.471, 9.947], [9.996, 5.036, 11.043], [5.788, 7.173, 14.734], [4.453, 9.65, 6.852], [9.079, -0.035, 13.717], [8.537, 1.467, 6.403], [8.371, 7.081, 10.582], [3.24, 5.821, 11.942], [7.376, 3.233, 5.09], [0.946, 4.693, 7.092], [1.85, 8.501, 19.19], [5.91, 0.124, 10.74], [6.876, 3.673, 9.014], [5.668, 2.308, 6.615], [5.752, 9.157, 11.556], [1.681, 2.019, 10.349], [7.638, 4.477, 6.131], [7.562, 4.646, 10.08], [6.957, 2.115, 9.493], [7.037, 1.801, 5.876], [3.736, 7.984, 8.911], [4.764, 7.9, 15.731], [10.435, 10.3, 9.619], [4.227, 7.091, 6.504], [0.634, 2.072, 6.684], [2.06, 8.692, 6.985], [0.938, 7.61, 15.076], [3.108, 1.9, 11.076], [3.995, 6.049, 10.532], [9.586, 8.107, 12.639], [0.602, 2.657, 11.412], [5.242, 2.722, 12.726], [10.15, 5.696, 7.116], [4.854, 3.955, 13.678], [1.544, 3.213, 7.421], [5.978, 0.838, 9.262], [6.539, 0.26, 5.498], [0.088, 8.867, 8.818], [5.784, 6.479, 8.481], [7.687, 3.846, 7.629], [4.573, 2.698, 7.741], [8.192, 7.469, 12.143], [4.818, 7.054, 9.631], [0.469, 8.68, 7.236], [9.09, 5.178, 5.991], [5.788, 7.963, 10.517], [5.279, 3.87, 8.656], [1.078, 9.679, 13.03], [10.352, 9.984, 6.46], [4.193, 6.838, 16.779], [10.019, 9.667, 12.594], [9.738, 0.863, 8.59], [0.61, 4.224, 11.865], [5.798, 6.813, 6.874], [8.869, 5.622, 10.07], [4.536, 1.378, 8.697], [9.944, 0.983, 6.99], [3.575, 8.362, 7.322], [7.823, 6.147, 12.962], [6.461, 5.6, 6.044], [7.888, 0.897, 15.884], [6.073, 9.755, 6.715], [5.816, 0.234, 14.004], [9.519, 5.755, 8.609], [6.605, 8.215, 6.563], [3.15, 3.108, 7.08], [6.627, 10.364, 8.131], [1.504, 2.949, 9.009], [10.481, 7.232, 6.719], [4.718, 0.926, 20.96], [9.562, 5.786, 15.638], [1.215, 7.647, 22.35], [1.213, 8.901, 20.766], [7.098, 8.75, 12.46], [6.464, 5.062, 21.249], [2.652, 1.042, 16.442], [1.218, 6.175, 20.962], [6.464, 3.688, 22.719], [8.211, 8.903, 20.767], [9.965, 5.064, 21.249], [4.717, 2.395, 22.351], [5.664, 9.254, 16.193], [1.078, 0.384, 17.786], [7.333, 9.741, 14.813], [9.956, 0.096, 19.118], [8.214, 6.178, 20.959], [5.366, 1.912, 16.222], [2.525, 9.976, 19.005], [1.218, 3.649, 20.77], [6.311, 5.17, 19.157], [5.93, 7.706, 18.609], [1.369, 3.897, 18.57], [8.348, 0.803, 18.108], [4.426, 0.345, 15.567], [2.967, 1.248, 22.777], [2.964, 3.688, 22.728], [7.751, 2.774, 17.904], [7.034, 2.938, 15.968], [9.96, 1.249, 22.777], [2.967, 6.499, 22.777], [8.28, 7.954, 15.117], [0.355, 4.509, 13.433], [9.89, 7.863, 16.455], [10.067, 1.654, 17.038], [6.464, 8.939, 22.725], [8.215, 0.931, 20.951], [4.715, 6.177, 20.958], [3.526, 8.774, 15.042], [9.962, -0.187, 21.25], [7.656, 8.382, 18.802], [6.464, 6.496, 22.776], [9.965, 6.499, 22.775], [4.721, 8.902, 20.764], [4.712, 3.65, 20.768], [2.964, -0.187, 21.249], [2.941, 7.388, 19.317], [8.728, 6.845, 17.963], [1.214, 0.926, 20.966], [4.526, 6.328, 18.678], [4.716, 7.647, 22.349], [0.202, 10.039, 15.932], [2.965, 8.94, 22.718], [8.215, 2.397, 22.346], [4.291, 1.042, 12.385], [8.902, 3.13, 15.056], [8.215, 3.655, 20.764], [6.47, 1.246, 22.774], [8.214, 7.647, 22.35], [9.963, 3.69, 22.721], [6.467, -0.19, 21.249], [3.037, 4.839, 19.021], [3.273, 1.119, 14.052], [7.435, 6.063, 14.889], [8.094, 4.784, 18.435], [6.211, 4.266, 14.531], [1.215, 2.398, 22.354], [7.276, 4.902, 16.613], [2.966, 5.06, 21.254], [9.96, 8.94, 22.722], [10.055, 4.703, 19.034], [0.739, 2.087, 14.522], [2.328, 2.474, 15.301], [4.363, 9.454, 12.259], [2.012, 8.32, 13.913], [8.5, 9.343, 17.226], [9.896, 1.06, 15.296], [2.561, 7.1, 12.67], [10.355, 4.233, 15.132], [3.573, 3.639, 14.656], [1.292, 3.864, 16.392], [1.672, 2.046, 18.609], [0.742, 8.393, 18.027], [6.906, -0.172, 19.057]]}, "run_times": ["melt and quench of 2 cells with the learned potential PET-MAD, 64 runs (156 atoms): 2,020 to 5,730 s each on 4 vCPUs (AMD EPYC, Intel Xeon).", "r²SCAN relaxation, 128 runs (156 atoms): 102 to 724 s each on 16 vCPUs (AMD EPYC, Intel Xeon).", "HSE06 single point, 4 runs (156 atoms): 364 to 575 s each on 16 vCPUs (AMD EPYC)."]}